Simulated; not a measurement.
{"film": "fluorosilicate glass (SiOF) with 7% F", "guest": "Ru", "charge": "0", "method": "Plane-wave PAW DFT in our DFT code, at Γ, in fixed periodic cells with one added atom of the guest. Many starts were proposed by a learned potential, and r²SCAN found every structure here, with a cutoff of 330 eV, coarse grids and a held total spin. Energies are single points at those structures, with a free spin and the program's search for lower electronic states, in r²SCAN, r²SCAN+rVV10 and PBEsol at 570 eV, and in HSE06 and DD-PBE0 at 510 eV. (The cutoffs are smooth, and the program's warnings quote their upper ends, 10% higher.) Another method may prefer another site, spin or path than r²SCAN's. DD-PBE0 is PBE0 with 1/ε∞ of exact exchange, here 0.48. A full shell with a wide gap was tested for a magnetic state only in r²SCAN. There is no spin–orbit coupling, and no thermal or zero-point term. A cell's highest filled and lowest empty Kohn–Sham levels are given where they lie at the guest, shifted for its images, which can put them outside the gap.", "cells": "The film is modelled by 5 periodic cells, with no surface, which were chosen from 12 for a low energy and a wide gap. Each was built from chosen groups, with no dangling bond, by Wooten, Winer and Weaire's bond switching on our own rough springs, at a chosen 2.1 g/cm³, so its chemistry is assumed, and a deposited film has more defects. The learned potential PET-MAD-S 1.6 then relaxed each, with or without a brief anneal, and kept whichever of 50 or more local disturbances lowered it, and r²SCAN+rVV10 relaxed it to zero stress. This record uses 3 of them.", "check_against_measurements": "This film and charge haven't been checked. In the method's main check, which it missed, singly charged ions' barriers in SiO₂ and As₂Se₃ were about a quarter too low. Six looser comparisons were from 56% too low to 31% too high, and four disputed or doubtful measurements were missed by factors of 2 to 9.", "known_errors": "Cells' barriers scatter by a median 21% of their mean. A missed chain leaves a barrier too high, and a missed site too low. Searched twice as hard from another seed, 11 barriers under 2.8 eV moved by a mean of 7% (37% at worst). Higher ones are usually too high: 11 moved by a mean of 12% (39% at worst), mostly downwards. The RPA, at r²SCAN's structures, differed from 113 full shells' barriers by a mean of 4%, and VASP's r²SCAN from 14 barriers by 1%. In cells four times as large, 9 barriers at charge +1 moved by a mean of 1.4%, and 3 other saddles weren't found again. Real films have rarer and deeper traps, and other defects, than a few small cells do.", "film_alone": {"atoms_in_a_cell": {"Si": 36, "F": 8, "O": 68}, "density_g_per_cm3": 2.2, "r²SCAN_permittivity_at_Γ_as_a_median_of_three_cells": {"static": 3.58, "optical": 2.07}, "gap_at_Γ_eV": {"r²SCAN": 6.57, "r²SCAN+rVV10": 6.45, "PBEsol": 5.86, "HSE06": 7.68, "DD-PBE0": 10.86}}, "definitions": "A cell's barrier is the highest top on the lowest chain of hops found that takes the guest from its lowest site to a site at least 10 Å away, and counts from the lowest site. The search, in r²SCAN, pulled the guest from the low sites in many directions, ran elastic bands between some of them, converged the saddles that mattered, and relaxed to both sides of each. The other methods were run only at the first site and r²SCAN's one or two highest tops, so they can miss their own highest. It's that atom's own barrier, with no field and no other defect. The charge is the whole cell's, and the barrier has no correction for its images. The film's strain energy is that of its atoms as they stand, with the guest taken away, over the untouched film. Its lasting change compares the last site with the first, each emptied and relaxed. Two of the film's atoms count as bonded up to 0.33 Å over their covalent radii's sum, unless both are Si, Ge, B or P and they share two or more N, O or C neighbours. A bond is listed as broken or made only if their distance also changes by over 0.5 Å, and a metal's contacts with metals, Si or Ge aren't listed.", "this_charge's_mean_energy_over_the_stablest_at_mid-gap_eV": {"r²SCAN": 0.4, "HSE06": 0.89}, "mean_barrier_eV": {"r²SCAN": 1.19, "r²SCAN+rVV10": 1.19, "PBEsol": 1.48, "HSE06": 1.18, "DD-PBE0": 1.1}, "methods_spread_percent_of_r²SCAN's": 32, "methods_agree_on_the_cells'_order": false, "rates": {"about": "log₁₀ of the rate a second of such a move, from each method's mean barrier, with an assumed prefactor of 10¹³ a second, no field, and the film and the charge unchanged. An error of 0.2 eV is 1.5 powers of ten at 400 °C.", "100 °C": {"r²SCAN": -3.1, "r²SCAN+rVV10": -3.1, "PBEsol": -7.0, "HSE06": -2.9, "DD-PBE0": -1.9, "r²SCAN's_slowest_and_fastest_cells": [-4.9, -2.0]}, "400 °C": {"r²SCAN": 4.1, "r²SCAN+rVV10": 4.1, "PBEsol": 1.9, "HSE06": 4.2, "DD-PBE0": 4.8, "r²SCAN's_slowest_and_fastest_cells": [3.1, 4.7]}}, "by_cell": {"cell 1": {"search": "628 pulls and 36 bands met 218 sites and 63 converged saddles, in 18,722 force calls, of which the last 3,908 gained little or nothing. It had gone on from a lower site that was found after it first ended.", "barrier_eV": {"r²SCAN": 1.14, "r²SCAN+rVV10": 1.15, "PBEsol": 1.27, "HSE06": 1.14, "DD-PBE0": 1.14}, "r²SCAN": {"lowest_site": {"film's_bonds_changed": {"broken": {"Si–F": 1}}, "neighbours_Å": "F 1.90, O 2.17, Si 2.30, F 2.54", "guest's_Bader_charge_e": 0.39, "cell's_moment_μB": 2.0, "guest's_Hirshfeld_moment_μB": 1.82, "highest_filled_level": {"over_the_film's_valence_edge_eV": 3.26, "share_on_the_guest": 0.77}, "lowest_empty_level": {"over_the_film's_valence_edge_eV": 4.58, "share_on_the_guest": 0.79}, "film's_strain_energy_eV": 6.55, "atoms_within_3.6_Å_of_the_guest_xyz": "F -1.07 1.41 0.71; O 1.14 -1.81 -0.37; Si 1.56 1.12 -1.27; F -0.78 -1.66 1.76; Si 2.70 -1.22 -0.45; O -1.09 -2.29 -1.62; O 2.71 -0.06 -1.57; Si 0.17 -3.04 -0.95; O 2.38 2.34 -0.52; O 3.17 -0.68 0.99; O 1.14 1.80 -2.70; O -2.67 1.42 -1.80"}, "highest_top": {"distance_from_the_lowest_site_Å": 5.7, "film's_bonds_changed_since_then": {"made": {"Si–F": 1}}, "neighbours_Å": "O 2.31, O 2.39, F 2.44, Si 2.60", "guest's_Bader_charge_e": 0.22, "cell's_moment_μB": 2.0, "guest's_Hirshfeld_moment_μB": 1.95, "highest_filled_level": {"over_the_film's_valence_edge_eV": 4.52, "share_on_the_guest": 0.84}, "lowest_empty_level": {"over_the_film's_valence_edge_eV": 5.9, "share_on_the_guest": 0.7}, "film's_strain_energy_eV": 0.88, "atoms_within_3.6_Å_of_the_guest_xyz": "O 0.70 -2.00 0.92; O -1.68 -0.64 1.58; F 1.42 1.36 -1.44; Si -0.08 -2.56 -0.45; Si -1.21 0.65 2.47; O 0.35 0.58 2.93; O -1.58 2.04 1.72; O 0.30 -2.34 -2.03; O -1.71 -2.63 -0.14; Si 2.25 -1.89 1.32; O 3.02 -1.17 0.10; O -0.36 -0.15 -3.28; Si -2.49 -1.97 1.11"}, "hops": [{"top_eV": 1.11, "neighbours_at_the_top_Å": "O 2.17, F 2.18, O 2.62", "next_site_eV": 0.68, "neighbours_there_Å": "O 1.91, O 2.23, Si 2.26", "guest_moves_Å": 2.3, "film's_largest_move_Å": 1.5, "lesser_sites_passed": 3}, {"top_eV": 1.08, "neighbours_at_the_top_Å": "O 2.21, O 2.24, Si 2.52", "next_site_eV": 0.84, "neighbours_there_Å": "O 2.21, O 2.26, Si 2.30", "guest_moves_Å": 3.0, "film's_largest_move_Å": 1.7, "lesser_sites_passed": 4}, {"top_eV": 1.14, "neighbours_at_the_top_Å": "O 2.31, O 2.39, F 2.44, Si 2.60", "next_site_eV": 0.69, "neighbours_there_Å": "O 2.09, O 2.22, Si 2.29", "guest_moves_Å": 3.7, "film's_largest_move_Å": 0.8, "lesser_sites_passed": 4}, {"top_eV": 0.97, "neighbours_at_the_top_Å": "O 2.17, O 2.41, O 2.60", "next_site_eV": 0.58, "neighbours_there_Å": "O 2.07, O 2.27, Si 2.37", "guest_moves_Å": 0.8, "film's_largest_move_Å": 0.9}, {"top_eV": 1.0, "neighbours_at_the_top_Å": "O 2.15, O 2.40, O 2.54", "next_site_eV": 0.32, "neighbours_there_Å": "O 2.08, O 2.23, Si 2.32", "guest_moves_Å": 2.9, "film's_largest_move_Å": 0.8, "lesser_sites_passed": 2}, {"top_eV": 0.96, "neighbours_at_the_top_Å": "O 2.28, O 2.29, Si 2.46, O 2.60, O 2.69", "next_site_eV": 0.58, "neighbours_there_Å": "O 2.08, O 2.16, Si 2.41", "guest_moves_Å": 1.7, "film's_largest_move_Å": 0.7}], "film's_bonds_changed_at_the_end": {"made": {"Si–F": 1}}, "lasting_change_in_the_film_eV": 0.0}}, "cell 2": {"search": "239 pulls and 13 bands met 142 sites and 39 converged saddles, in 9,254 force calls, of which the last 4,031 gained little or nothing.", "barrier_eV": {"r²SCAN": 1.11, "r²SCAN+rVV10": 1.11, "PBEsol": 1.41, "HSE06": 1.05, "DD-PBE0": 0.99}, "r²SCAN": {"lowest_site": {"film's_bonds_changed": {"broken": {"Si–O": 1}}, "neighbours_Å": "O 1.96, O 2.21, Si 2.26", "guest's_Bader_charge_e": 0.22, "cell's_moment_μB": 2.0, "guest's_Hirshfeld_moment_μB": 1.82, "highest_filled_level": {"over_the_film's_valence_edge_eV": 3.29, "share_on_the_guest": 0.76}, "lowest_empty_level": {"over_the_film's_valence_edge_eV": 4.52, "share_on_the_guest": 0.81}, "film's_strain_energy_eV": 6.07, "atoms_within_3.6_Å_of_the_guest_xyz": "O -1.61 -0.99 0.51; O 1.68 1.33 -0.56; Si 0.36 0.05 2.23; O -0.48 -0.78 -2.65; Si 1.50 2.82 0.16; O -0.53 1.23 2.95; O 0.02 -1.40 2.93; Si -2.16 -2.44 0.15; F 1.85 0.30 2.75; O 0.02 3.40 0.06; O -1.30 -2.95 -1.15; Si 3.14 0.84 -1.24; O 3.18 -0.75 -1.21; Si -0.75 -2.38 -2.55"}, "highest_top": {"distance_from_the_lowest_site_Å": 5.0, "film's_bonds_changed_since_then": {"made": {"Si–O": 1}}, "neighbours_Å": "O 2.23, O 2.51", "guest's_Bader_charge_e": 0.17, "cell's_moment_μB": 2.0, "guest's_Hirshfeld_moment_μB": 1.95, "highest_filled_level": {"over_the_film's_valence_edge_eV": 4.96, "share_on_the_guest": 0.88}, "film's_strain_energy_eV": 0.35, "atoms_within_3.6_Å_of_the_guest_xyz": "O 1.84 -0.84 -0.94; O 0.22 -0.61 2.42; O -2.18 0.22 1.62; Si 2.91 -0.25 0.15; Si -1.06 0.30 2.81; O 0.22 -2.91 -1.10; Si 1.55 -2.25 -1.70; O 2.75 -0.81 1.66; O -2.38 0.31 -2.38; Si 1.76 -0.70 2.92; O 3.23 1.30 -0.15"}, "hops": [{"top_eV": 0.99, "neighbours_at_the_top_Å": "O 2.22, O 2.43, F 2.47, Si 2.54", "next_site_eV": 0.21, "neighbours_there_Å": "O 2.10, O 2.21, Si 2.28, F 2.61", "guest_moves_Å": 1.7, "film's_largest_move_Å": 2.3, "lesser_sites_passed": 2}, {"top_eV": 1.11, "neighbours_at_the_top_Å": "O 2.23, O 2.51", "next_site_eV": 0.56, "neighbours_there_Å": "O 2.19, O 2.29", "guest_moves_Å": 4.5, "film's_largest_move_Å": 0.8, "lesser_sites_passed": 2}, {"top_eV": 0.97, "neighbours_at_the_top_Å": "O 2.05, O 2.48", "next_site_eV": 0.37, "neighbours_there_Å": "O 2.06, O 2.18, Si 2.34", "guest_moves_Å": 2.2, "film's_largest_move_Å": 0.5, "lesser_sites_passed": 2}, {"top_eV": 0.94, "neighbours_at_the_top_Å": "O 2.27, Si 2.31, O 2.42, O 2.49, O 2.51", "next_site_eV": 0.53, "neighbours_there_Å": "O 2.05, O 2.19, Si 2.34", "guest_moves_Å": 1.8, "film's_largest_move_Å": 0.3}, {"top_eV": 0.8, "neighbours_at_the_top_Å": "O 2.05, O 2.37, Si 2.42", "next_site_eV": 0.53, "neighbours_there_Å": "O 2.08, O 2.23", "guest_moves_Å": 1.0, "film's_largest_move_Å": 0.5}, {"top_eV": 0.91, "neighbours_at_the_top_Å": "O 2.18, O 2.35", "next_site_eV": 0.85, "neighbours_there_Å": "O 2.20, F 2.39, Si 2.42", "guest_moves_Å": 1.4, "film's_largest_move_Å": 0.4}], "film's_bonds_changed_at_the_end": {"made": {"Si–O": 1}}, "lasting_change_in_the_film_eV": 0.0}}, "cell 3": {"search": "4 paths that a learned potential proposed, 236 pulls (10 of them drawing together atoms of the film that had lost a bond) and 14 bands met 152 sites and 33 converged saddles, in 9,552 force calls, of which the last 3,655 gained little or nothing.", "barrier_eV": {"r²SCAN": 1.33, "r²SCAN+rVV10": 1.31, "PBEsol": 1.76, "HSE06": 1.35, "DD-PBE0": 1.17}, "r²SCAN": {"lowest_site": {"film's_bonds_changed": {"broken": {"Si–O": 1}}, "neighbours_Å": "O 1.92, O 2.23, Si 2.28", "guest's_Bader_charge_e": 0.23, "cell's_moment_μB": 2.0, "guest's_Hirshfeld_moment_μB": 1.79, "highest_filled_level": {"over_the_film's_valence_edge_eV": 3.31, "share_on_the_guest": 0.73}, "lowest_empty_level": {"over_the_film's_valence_edge_eV": 4.39, "share_on_the_guest": 0.79}, "film's_strain_energy_eV": 5.73, "atoms_within_3.6_Å_of_the_guest_xyz": "O 1.60 0.95 0.46; O -2.10 -0.67 -0.30; Si -0.14 0.67 -2.17; Si -2.56 0.78 -1.00; O 0.27 -2.81 0.49; O -1.72 1.15 -2.32; O -2.44 1.93 0.16; O 2.30 -1.62 1.56; Si 2.98 1.34 -0.24; Si 1.89 -2.72 0.46; O 0.84 1.85 -2.68; O -0.03 -0.46 -3.35; O 2.36 -2.24 -0.99"}, "highest_top": {"distance_from_the_lowest_site_Å": 7.6, "film's_bonds_changed_since_then": {"made": {"Si–O": 1}}, "neighbours_Å": "O 2.29, Si 2.41, O 2.52, O 2.55", "guest's_Bader_charge_e": 0.19, "cell's_moment_μB": 2.0, "guest's_Hirshfeld_moment_μB": 1.95, "highest_filled_level": {"over_the_film's_valence_edge_eV": 4.41, "share_on_the_guest": 0.84}, "lowest_empty_level": {"over_the_film's_valence_edge_eV": 5.49, "share_on_the_guest": 0.43}, "film's_strain_energy_eV": 1.49, "atoms_within_3.6_Å_of_the_guest_xyz": "O -1.28 1.72 0.82; Si -1.43 1.73 -0.87; O 1.27 0.00 2.17; O 2.41 0.83 0.11; O -2.53 0.56 -1.36; F -0.44 2.21 -2.05; F 1.36 -2.60 -0.97; Si 2.75 0.08 1.52; O -1.10 -0.80 -3.09; Si -2.46 -0.80 -2.22; O -1.03 0.74 3.22; O -2.41 -2.11 -1.29; Si -1.82 1.86 2.33; Si 0.41 0.11 3.55"}, "hops": [{"top_eV": 1.23, "neighbours_at_the_top_Å": "O 2.26, Si 2.27, O 2.31, O 2.43, O 2.51", "next_site_eV": 0.86, "neighbours_there_Å": "O 2.14, O 2.19, Si 2.37, O 2.67", "guest_moves_Å": 2.2, "film's_largest_move_Å": 1.0}, {"top_eV": 1.29, "neighbours_at_the_top_Å": "O 2.24, O 2.32, O 2.34", "next_site_eV": 0.91, "neighbours_there_Å": "O 2.21, Si 2.32, O 2.43", "guest_moves_Å": 1.8, "film's_largest_move_Å": 0.6}, {"top_eV": 1.31, "top_is": "the highest point of a pull or a band, as no saddle converged", "neighbours_at_the_top_Å": "O 2.33, O 2.38", "next_site_eV": 0.54, "neighbours_there_Å": "O 1.94, Si 2.30, O 2.31, O 2.48", "guest_moves_Å": 3.3, "film's_largest_move_Å": 1.6, "lesser_sites_passed": 2}, {"top_eV": 1.33, "neighbours_at_the_top_Å": "O 2.29, Si 2.41, O 2.52, O 2.55", "next_site_eV": 0.81, "neighbours_there_Å": "O 2.19, O 2.23, Si 2.48", "guest_moves_Å": 4.3, "film's_largest_move_Å": 1.7, "lesser_sites_passed": 4}, {"top_eV": 0.96, "neighbours_at_the_top_Å": "O 2.14, O 2.40, Si 2.43, O 2.67", "next_site_eV": 0.79, "neighbours_there_Å": "O 2.17, O 2.30, Si 2.30, O 2.72", "guest_moves_Å": 1.4, "film's_largest_move_Å": 0.7}, {"top_eV": 0.96, "neighbours_at_the_top_Å": "O 2.28, O 2.29, Si 2.35, O 2.38", "next_site_eV": 0.77, "neighbours_there_Å": "O 2.20, O 2.24, Si 2.35, O 2.43", "guest_moves_Å": 1.7, "film's_largest_move_Å": 0.5, "lesser_sites_passed": 1}], "film's_bonds_changed_at_the_end": {"made": {"Si–O": 1}}, "lasting_change_in_the_film_eV": 0.0}}}, "run_times": ["further relaxations at one charge, in r²SCAN at the searches' cutoff, in our DFT code, 3 runs (113 atoms): 211 to 239 s each on one H200.", "a stretch of the search for hops, in r²SCAN at the searches' cutoff, in our DFT code, 3 runs (113 atoms): 2,278 to 3,581 s each on one H200.", "bands that could complete a lower chain, in r²SCAN at the searches' cutoff, in our DFT code, 2 runs (113 atoms): 164 to 220 s each on one H100.", "relaxations of the film with the guest taken out, in r²SCAN at the searches' cutoff, in our DFT code, 4 runs (112 atoms): 168 to 365 s each on 4 vCPUs (AMD EPYC, AMD EPYC 9755).", "a stretch of the search for hops, in r²SCAN at the searches' cutoff, in our DFT code, 3 runs (113 atoms): 82 to 4,236 s each on one H100.", "single points in r²SCAN, with the search for lower states, in our DFT code, 9 runs (112 to 113 atoms): 206 to 1,103 s each on 8 vCPUs (AMD EPYC, AMD EPYC 9755).", "single points in r²SCAN, then r²SCAN+rVV10, then PBEsol, with the search for lower states, in our DFT code, 9 runs (113 atoms): 249 to 545 s each on 8 vCPUs (AMD EPYC, AMD EPYC 9755).", "single points in HSE06, then DD-PBE0, with the search for lower states, in our DFT code, 3 runs (113 atoms): 43 to 63 s each on one H100.", "single points in HSE06, then DD-PBE0, with the search for lower states, in our DFT code, 6 runs (113 atoms): 39 to 70 s each on one H200.", "searches for saddles and their ends with a learned potential, and not DFT, 2 runs (113 atoms): 557 to 620 s each on one shared H100.", "saddles from proposed paths, in r²SCAN at the searches' cutoff, in our DFT code (113 atoms): 240 s on one H200."]}